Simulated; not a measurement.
{"formula": "NiIr2Pd", "space_group": "R-3m", "property": "magnetocrystalline anisotropy and orbital moments", "method": {"name": "r²SCAN with spin–orbit coupling, in the projected form, by second variation, summed by tetrahedra", "program": "dft", "known_error": "On 20 ferromagnetic metals in our tests, given their measured structures and orders, it had the measured easy direction for 16 and the anisotropy constant within a factor of two for 10, but another order can reverse its sign. r²SCAN has no unique form for spins that can tilt. On 60 random magnets with small cells, in the DFT code but with smearing, older PAW data and coarser k-meshes, the spin–orbit part in its multicollinear form, which we trust less, differed from the projected form's by a median of 21%, and had the other sign for 6. In the projected form, second variation came within 10% of self-consistent runs for 56 of the 58 of those that had both."}, "notes": ["The anisotropy is for 0 K, and includes the dipolar energy. We haven't tested the orbital moments against measurements.", "The remaining notes are on the crystal's structure and ground state.", "r²SCAN can give a metal moments that are too large, or that the real one lacks, and can choose the wrong order."], "caution": "Some of these results are doubtful; see the notes after them.", "structure": {"cell": {"a": 2.697, "c": 25.849}, "sites": [["Ni", "3a", 0, 0, 0], ["Ir", "6c", 0, 0, 0.2554], ["Pd", "3b", 0, 0, 0.5]], "relaxed_in": "r²SCAN", "starting_structure": "a calculated one from the Alexandria database"}, "values": {"anisotropy_constant_MJ_per_m3": -0.61, "anisotropy_energy_meV_per_magnetic_atom": -0.21, "easy_plane_at_right_angles_to": "c", "direction_is_clear_of_the_k_point_error": true, "spin_magnetisation_T": 0.13, "orbital_moments_μB": {"spins along c": {"Ni": 0.037, "Ir": -0.014}, "spins along a": {"Ni": 0.012, "Ir": -0.013}}}, "ground_state": {"method": "r²SCAN", "program": "dft", "energy_above_hull_meV_per_atom": 80, "magnetic_order": "ferromagnetic"}, "notes_on_the_results": {"notes": ["Spin–orbit coupling is added to the collinear state by second variation. In r²SCAN the spin moments within atomic spheres are Ni 0.66, Ir 0.04, Pd −0.09 μB.", "The spins lie in the plane at right angles to c. Along c they cost 0.207 meV per magnetic atom more, so K = −0.61 MJ/m³, to within about 0.20 from the k-points and how they are summed.", "In meV per magnetic atom, the energy along a less that along c is made of −0.068 from spin–orbit coupling in second variation with smearing, −0.133 from removing the smearing and −0.006 from the dipolar fields between the atoms (without a sample's shape). Half the change in each element's spin–orbit energy is Ni +0.030, Ir −0.164, Pd +0.196. That splits what two elements cause together equally between them, and would add up to the first part if second order were exact. Here the shares add up to +0.061, which is far from it, so they are at best a rough guide to which element causes the anisotropy.", "Orbital moments are means over a site's atoms, projected on orthogonalised (Löwdin) atomic orbitals, in second variation, and positive where parallel to the atom's spin.", "The anisotropy field 2|K|/M would be 11.4 T, but no field, magnetic hardness or energy product is given as a value where μ₀M is under 0.2 T.", "The elements' parts nearly cancel, so second variation may be far off a self-consistent result.", "The dipolar part is summed over the spin density of the run without spin–orbit coupling. It leaves out each atom's field on itself, taking an atom to be all the points that lie nearest to it.", "In its projected form, r²SCAN sees the spin density only along the direction that is being tested, so a tilt of the spins away from that direction has no exchange field.", "By the DFT code's own check, second variation's spin–orbit part may be off even in sign, through terms of higher order in the coupling or too coarse a k-mesh.", "The finest k-mesh has 21,168 points. The directions' energies are summed on it by tetrahedra, which have no smearing but converge more slowly with the k-mesh. The density, the spin and orbital moments and the elements' shares have a Gaussian smearing of 0.1 eV. The PAW data and the cutoff, of 627 eV, are the defaults of the DFT code."]}, "run_times": {"this_property": ["r²SCAN single point (4 atoms, 784 k-points, spin-polarised): 13 s on 4 vCPUs (Intel Xeon).", "NumPy and SciPy, dipolar sum over the spin density: 1 s on 4 vCPUs (Intel Xeon).", "r²SCAN single point with force-theorem magnetic anisotropy, continued from the converged state, 2 runs (4 atoms, 784 k-points, spin-polarised): 98 s (6,272-point k-mesh for the non-self-consistent bands) and 4.2 min (21,168-point k-mesh for the non-self-consistent bands) on 4 vCPUs (Intel Xeon).", "Together these used 24 vCPU-minutes."]}}